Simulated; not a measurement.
{"formula": "Na2Ta4O11", "space_group": "R-3c", "property": "relaxed structure and ground state", "method": {"name": "vdW-DF-cx", "program": "VASP 6.6.1", "in_general": "The crystal is relaxed with density functional theory in VASP, a plane-wave PAW code, using vdW-DF-cx, a nonlocal van der Waals functional, with spin. DFT starts from a learned potential's guess (PET-MAD or PET-OMat) where that lies near the starting structure, and from the starting structure too where the guess goes far. A few collinear magnetic orders are tried wherever a moment survives, and the relaxation keeps the starting symmetry unless such an order lowers it. All this is at 0 K, for perfectly ordered crystals, without zero-point energy, spin–orbit coupling or a Hubbard U. VASP gives the energies, forces and stresses, and our own optimiser moves the atoms and the cell, with the stress corrected for the finite cutoff."}, "values": {"volume_Å3_per_atom": 12.04, "density_g_per_cm3": 7.67, "formation_energy_eV_per_atom": -2.842, "band_gap_eV": 3.55, "least_direct_gap_eV": 3.64, "magnetic_order": "none"}, "structure": {"cell": {"a": 6.209, "c": 36.784}, "sites": [["Na", "12c", 0, 0, 0.168], ["Ta", "6b", 0, 0, 0], ["Ta", "18e", 0.3661, 0, 0.25], ["O", "12c", 0, 0, 0.0944], ["O", "18e", 0.7497, 0, 0.25], ["O", "36f", 0.0294, 0.2772, 0.5306]], "relaxed_in": "vdW-DF-cx", "starting_structure": "a measured one from the Crystallography Open Database", "before_relaxation": {"space_group": "R-3c", "cell": {"a": 6.198, "c": 36.56}, "sites": [["Na", "12c", 0, 0, 0.1676], ["Ta", "6b", 0, 0, 0], ["Ta", "18e", 0.3661, 0, 0.25], ["O", "12c", 0, 0, 0.0939], ["O", "18e", 0.75, 0, 0.25], ["O", "36f", 0.0327, 0.2723, 0.5309]]}}, "measured": ["Measured at 293 K: a = 6.198 Å and c = 36.560 Å (Revue de Chimie Minerale 22, 817, 1985; COD 1518102). The relaxed volume is 1.0% larger. In the measured cell, the relaxed fractional coordinates put every atom within 0.05 Å of its measured place."], "notes_on_the_results": {"notes": ["Relaxed Na₂Ta₄O₁₁: space group R-3c, 34 atoms in the primitive cell, 12.04 Å³ per atom, 7.67 g/cm³", "Neighbours: Na has 7 O (3 at 2.50, 3 at 2.67 and 1 at 2.71 Å). Ta1 has 6 O at 1.99 Å [TaO₆ octahedron]. Ta2 has 7 O (6 at 1.97 to 2.02 and 1 at 2.38 Å) [TaO₇ pentagonal bipyramid]. O1 has 3 Ta at 2.02 Å and 1 Na at 2.71 Å. O2 has 3 Ta (2 at 2.01 and 1 at 2.38 Å, the nearest two 156° apart). O3 has 2 Ta at 1.97 and 1.99 Å (134° apart) and 2 Na at 2.50 and 2.67 Å. The shortest Ta–Ta distance is 3.42 Å, Na–Ta 3.59 Å and Na–Na 3.59 Å.", "Formation energy: −2.842 eV per atom, from bcc Na (space group Im-3m), bcc Ta (space group Im-3m) and O₂ molecules.", "Magnetism: no moments survive from a start with parallel spins.", "Band gap (vdW-DF-cx): 3.55 eV, indirect, from Γ to the zone-boundary point k = (0, 0.5, 1). The least direct gap is 3.64 eV, at the zone-boundary point k = (0, 0.5, 1). Here k is in the reciprocal axes of the conventional cell."]}, "run_times": {"this_calculation": ["The learned potential PET-MAD, first guess at the structure, which DFT may not use (34 atoms): 15 s on 4 vCPUs (AMD EPYC).", "VASP, vdW-DF-cx single point, 2 runs (34 atoms): 2.4 min (16 k-points, spin-polarised, light settings) and 6.0 min (50 k-points) on 32 vCPUs (AMD EPYC).", "The learned potential PET-OMat, finite-difference Hessian to precondition DFT's relaxation (34 atoms): 14 s on 4 vCPUs (Intel Xeon).", "VASP, vdW-DF-cx relaxation (34 atoms, 16 k-points, 4 steps): 10 min on 32 vCPUs (AMD EPYC).", "VASP, vdW-DF-cx single point with band energies (34 atoms, 32 k-points, bands at 72 k-points): 9.4 min on 32 vCPUs (AMD EPYC).", "Together these used 15 vCPU-hours."]}}